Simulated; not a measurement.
{"formula": "La2Mg2Ag9In", "space_group": "C222", "property": "electric field gradients and quadrupole couplings", "method": {"name": "r²SCAN", "program": "dft", "known_error": "In our tests on 74 crystals, 83 quadrupole couplings of various elements lay typically 10% from the measured ones, and within 25% four times in five, though small ones can be far off."}, "notes": ["The gradients are for atoms at rest. Vzz is the tensor's principal value of largest size. A coupling is the size of eQVzz/h, for the isotope's tabulated quadrupole moment Q (Stone, IAEA, INDC(NDS)-0833, 2021). A site's number counts its element's sites in the structure's order.", "Spin–orbit coupling is left out, which can move the gradients at and beside In. In our tests it moved some heavy elements' by next to nothing, and Bi's in Bi₂Se₃ by over half."], "caution": "Some of these results are doubtful; see the notes after them.", "structure": {"cell": {"a": 5.572, "b": 10.185, "c": 10.205}, "sites": [["La", "4k", 0.25, 0.25, 0.7531], ["Mg", "2a", 0, 0, 0], ["Mg", "2c", 0.5, 0, 0.5], ["Ag", "2b", 0, 0.5, 0], ["Ag", "4k", 0.25, 0.25, 0.058], ["Ag", "4k", 0.25, 0.25, 0.4446], ["Ag", "8l", 0.2473, 0.4432, 0.2488], ["In", "2d", 0, 0, 0.5]], "relaxed_in": "r²SCAN", "starting_structure": "a calculated one, made by putting other elements into a structure from the Materials Project or the Crystallography Open Database and relaxing it with the learned potential PET-OMat"}, "values": {"sites": {"La": {"Vzz_1e21_V_per_m2": -3.23, "asymmetry": 0.08, "isotope": "139La", "quadrupole_coupling_size_MHz": 16.1, "highest_NQR_line_MHz": 3.44}, "Mg1": {"Vzz_1e21_V_per_m2": null}, "Mg2": {"Vzz_1e21_V_per_m2": -0.25, "asymmetry": 0.86, "isotope": "25Mg", "quadrupole_coupling_size_MHz": 1.19, "highest_NQR_line_MHz": 0.322}, "Ag1": {"Vzz_1e21_V_per_m2": 4.66, "asymmetry": 0.4}, "Ag2": {"Vzz_1e21_V_per_m2": 5.41, "asymmetry": 0.69}, "Ag3": {"Vzz_1e21_V_per_m2": 4.48, "asymmetry": 0.06}, "Ag4": {"Vzz_1e21_V_per_m2": 5.15, "asymmetry": 0.41}, "In": {"Vzz_1e21_V_per_m2": -2.69, "asymmetry": 0.55, "Vzz_axis": "along a (towards a neighbouring Mg)", "isotope": "115In", "quadrupole_coupling_size_MHz": 50.2, "highest_NQR_line_MHz": 8.16}}}, "ground_state": {"method": "r²SCAN", "program": "dft", "energy_above_hull_meV_per_atom": 5, "magnetic_order": "none"}, "notes_on_the_results": {"notes": ["In 10²¹ V/m², Vzz comes out as −0.09 (asymmetry 0.11) at Mg1. That isn't given as a value, since it changes much with the k-points.", "By Löwdin's projections, In's p orbital along the axis of Vzz holds 1.06 electrons, and the two across it 0.97 each on average. These counts move charge from anions to cations, so they compare only between sites with like neighbours, and to about 0.03 electron. In our tests an imbalance of under 0.2 electron followed the gradient poorly.", "At La, Mg2, Ag1, Ag2, Ag3 and Ag4, a coarser mesh of k-points may change the gradient by up to a quarter, or by 0.04 × 10²¹ V/m² where it is small.", "Where the asymmetry is near 1, Vzz's sign and axis say little."]}, "run_times": {"this_property": ["r²SCAN single point with electric field gradients, 2 runs (14 atoms): 28 s (320 k-points) and 44 s (800 k-points) on 16 vCPUs (AMD EPYC).", "r²SCAN single point (14 atoms, 320 k-points): 34 s on 16 vCPUs (AMD EPYC).", "Together these used 28 vCPU-minutes."]}}